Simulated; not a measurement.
{"formula": "KLiMoO4", "space_group": "Cc", "property": "spin–orbit splittings at the band edges", "method": {"name": "r²SCAN with spin–orbit coupling", "program": "dft", "known_error": "In our tests on 11 semiconductors with no atom heavier than tellurium, r²SCAN's split-off energies were typically 5% under the measured ones (in Carrier and Wei, arXiv:cond-mat/0403409), while its gaps are usually too narrow, and its spin splittings have had only one test against measurement (Sakano et al., arXiv:1205.3005)."}, "notes": ["The bands, and so the gap, were made self-consistent with spin–orbit coupling, with no atom moved.", "Coordinates of k are in the reciprocal axes of the conventional cell.", "The remaining notes are on the crystal's structure and ground state.", "In a wide-gap oxide of Ti, V, Nb, Ta, Mo or W, the gap in r²SCAN is typically 0 to 15% below the measured edge of absorption, by our tests."], "values": {"r²SCAN_gap_without_the_coupling_eV": 5.04, "r²SCAN_gap_with_the_coupling_eV": 5.03, "valence_top_at": "zone-boundary point k = (1, 0, 0)", "conduction_bottom_at": "near k = (0, 0.67, 0)", "valence_spin_splitting_meV": 0, "valence_spin_splitting_coefficient_α_eV_Å": "under 0.05", "conduction_spin_splitting_meV": 16}, "structure": {"cell": {"a": 9.404, "b": 5.518, "c": 9.803, "beta": 111.67}, "sites": [["K", "4a", 0, 0.2116, 0], ["Li", "4a", 0.1203, 0.2381, 0.3702], ["Mo", "4a", 0.2455, 0.2484, 0.7469], ["O", "4a", 0.101, 0.0693, 0.7721], ["O", "4a", 0.2079, 0.4418, 0.2663], ["O", "4a", 0.2482, 0.1939, 0.5704], ["O", "4a", 0.4262, 0.1743, 0.8803]], "relaxed_in": "r²SCAN", "starting_structure": "a calculated one from the Open Quantum Materials Database"}, "ground_state": {"method": "r²SCAN", "program": "dft", "energy_above_hull_meV_per_atom": 0, "magnetic_order": "none"}, "notes_on_the_results": {"notes": ["Without the coupling, neither edge is a threefold level that lies clear of the other bands, so no split-off energy is given.", "Spins at the valence edge: the band's two branches lie within 1 meV of each other. Near the zone-boundary point k = (1, 0, 0) they have no splitting that is linear in k, or one with a coefficient under 0.05 eV Å. The fit gives about 0.006, which is too small to be resolved here.", "Spins at the conduction edge: the band's two branches lie 16 meV apart, with their spins roughly along [1 0 0]. The edge is a valley away from the k-points at which time reversal makes them meet, so it has no linear coefficient."]}, "run_times": {"this_property": ["r²SCAN+SOC single point with band energies (14 atoms, 48 k-points, with a search for the band edges over many further k-points): 67 s on 16 vCPUs (Intel Xeon)."]}}